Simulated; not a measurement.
{"formula": "CsCdHSe2", "space_group": "Cmme", "property": "relaxed structure and formation energy", "method": {"name": "r²SCAN+rVV10", "program": "dft"}, "notes": ["A learned potential took the relaxation's first steps, and DFT finished it. No distortion of lower symmetry was looked for, except any that an order of spins or orbitals brings, so the crystal may be unstable against one.", "The hull is built from a list of measured and predicted phases of these elements, in the same method. Most of those were relaxed by a learned potential and then loosely by DFT, which in a few left the potential's cell as it was.", "The formation energy leaves out zero-point energy, which matters with so much hydrogen.", "The formation energy is relative to bcc Cs, hcp Cd, H₂ molecules and trigonal Se.", "Our list of phases has no other structure of this formula, so none was compared.", "The gap in r²SCAN+rVV10 is typically 20 to 30% too narrow, by our tests."], "structure": {"cell": {"a": 6.69, "b": 14.065, "c": 5.688}, "sites": [["Cs", "4g", 0, 0.25, 0.2335], ["Cd", "4a", 0.25, 0, 0], ["H", "4d", 0, 0, 0.5], ["Se", "8m", 0, 0.0931, 0.7171]], "relaxed_in": "r²SCAN+rVV10", "before_relaxation": {"source": "a calculated one from the Alexandria database", "space_group": "Cmme", "cell": {"a": 7.01, "b": 14.345, "c": 5.73}, "sites": [["Cs", "4g", 0, 0.25, 0.2391], ["Cd", "4a", 0.25, 0, 0], ["H", "4d", 0, 0, 0.5], ["Se", "8m", 0, 0.0905, 0.7211]]}}, "values": {"formation_energy_eV_per_atom": -0.769, "energy_above_hull_meV_per_atom": 57, "cohesive_energy_eV_per_atom": 2.74, "band_gap_eV": 2.53, "gap_is_direct": false, "least_direct_gap_eV": 2.59, "density_g_per_cm3": 5.02, "volume_Å3_per_atom": 26.76, "magnetic_order": "none", "dimensions_of_bonding": 3, "is_polar": false, "nearest_neighbours_Å": {"H–Se": 1.8, "Cd–Se": 2.66, "Cs–Se": 3.53}, "neighbours": {"Cs": "8 Se (2 at 3.53, 2 at 3.67 and 4 at 4.02 Å) [CsSe₈ cube]", "Cd": "4 Se at 2.66 Å [CdSe₄ tetrahedron, angles 102 to 121°]", "H": "2 Se at 1.80 Å (180° apart)", "Se": "1 H at 1.80 Å, 2 Cd at 2.66 Å (Cd–Se–Cd 78°) and 4 Cs (1 at 3.53, 1 at 3.67 and 2 at 4.02 Å)"}, "shortest_distances_of_other_pairs_Å": {"Cd–Cd": 3.35}, "lowest_mixture_of_other_formulas": [{"formula": "CsSeH", "space_group": "I4/m", "share_of_atoms": 0.6, "formation_energy_eV_per_atom": -0.891, "structure_is_by_analogy": true}, {"formula": "CdSe", "space_group": "P6_3mc", "share_of_atoms": 0.4, "formation_energy_eV_per_atom": -0.726, "structure_is_from": "the Materials Project"}], "energy_above_that_mixture_meV_per_atom": 57}, "notes_on_the_results": {"notes": ["Through its 4 Se, Cd shares edges with 2 Cd. That count leaves out Cs.", "No moments survive from a start with parallel spins.", "The band gap is indirect, from a point near k = (0.31, 0, 0) to Γ. At their nearest, the two edges' k-points lie 0.29 Å⁻¹ apart. The least direct gap lies at Γ. Here k is in the reciprocal axes of the conventional cell."], "on_the_method": {"known_error": "On compounds with a large volume per atom in our tests, it missed measured formation enthalpies by 0.06 eV per atom and volumes by 1.7% on average. Its competing phases and elements may have used any of our builds. Put on one zero, their energies agreed within 0.13 meV per atom in nine of ten, but about one magnetic run in fifty ended in another state."}}, "run_times": {"relaxation_and_ground_state": ["The learned potential PET-MAD, first guess at the structure, which DFT may not use (10 atoms): 10 s on 4 vCPUs (AMD EPYC).", "r²SCAN+rVV10 single point, 2 runs (10 atoms): 16 s (36 k-points, spin-polarised) and 24 s (160 k-points) on 4 vCPUs (Intel Xeon).", "r²SCAN+rVV10 relaxation (10 atoms, 36 k-points, 6 steps): 24 s on 4 vCPUs (Intel Xeon).", "r²SCAN+rVV10 single point with band energies (10 atoms, 36 k-points, bands at 64 k-points): 11 s on 16 vCPUs (Intel Xeon).", "r²SCAN+rVV10 single point with band energies, 2 runs (10 atoms, 36 k-points): 14 s (bands at 10 k-points) and 19 s (bands at 27 k-points) on 4 vCPUs (Intel Xeon).", "Together these used 10 vCPU-minutes."]}}